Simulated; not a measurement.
{"formula": "Ge3N4", "space_group": "P31c", "property": "point defect", "of": {"defect": "Ni on Ge's site", "site": ["Ge", "6c", 0.0823, 0.5115, 0]}, "method": {"name": "HSE06 supercell at one k-point, with the atoms held where r²SCAN left them after a search in PBEsol, and corrected for its size", "program": "VASP 6.6.1, with our DFT code for the band gap and the permittivities, and pydefect 0.10.1 for the correction", "known_error": "Twelve levels of V to Ni in five semiconductors, none an oxide or halide, lay 0.2 eV too near the valence band on average and up to 0.75."}, "notes": ["Where Ni has a partly filled d or f shell, its levels are less sure, since its structures and spins come from semilocal functionals, and a hybrid too can misplace such a shell.", "Only the nearest neighbours are listed, so longer bonds may be left out.", "The remaining notes are on the crystal's structure and ground state.", "The gap in r²SCAN is typically 20 to 30% too narrow, by our tests."], "caution": "Some of these results are doubtful; see the notes after them.", "values": {"host_band_gap_eV": 3.8, "stable_charges": [0, -1, -2], "transition_levels": [{"charges": "0/-1", "above_valence_band_eV": 0.73, "below_conduction_band_eV": 3.07}, {"charges": "-1/-2", "above_valence_band_eV": 2.65, "below_conduction_band_eV": 1.14}]}, "structure": {"cell": {"a": 8.215, "c": 5.94}, "sites": [["Ge", "6c", 0.0823, 0.5115, 0], ["Ge", "6c", 0.0859, 0.8326, 0.2963], ["N", "2a", 0, 0, 0.2972], ["N", "2b", "1/3", "2/3", 0.9391], ["N", "6c", 0.0032, 0.6835, 0.0428], ["N", "6c", 0.0447, 0.3884, 0.2722]], "relaxed_in": "r²SCAN", "starting_structure": "a calculated one from the Materials Project"}, "ground_state": {"method": "r²SCAN", "program": "our DFT code", "energy_above_hull_meV_per_atom": 0, "magnetic_order": "none"}, "notes_on_the_results": {"notes": ["Charges from +2 to −4 were calculated, in a supercell of 84 atoms whose images lie 10.1 Å apart. There, at one mean-value k-point, away from Γ, VASP relaxed 37 defect structures with PBEsol, and then, with r²SCAN, the best at each charge that the defect held. A relaxation stops, often at its first step in the second functional, once it is predicted to gain under 4 meV more in the first or 8 meV in the second, and that gain is counted. One that runs out of steps may have up to 50 meV left. The size correction (after Kumagai and Oba) uses a static permittivity of 9.1 to 9.2 by axis. Of two sites it is on the one that is lowest at a charge of −2, by 0.19 eV in PBEsol. Its other charges were started only there, and on another site its levels may differ.", "VASP then ran HSE06 on six of the defect's structures and on the perfect cell, with the atoms held. Those are the states that were stable in r²SCAN or might become so, with any other spin that lay lowest in PBEsol but that neither of the two could hold, and the hybrid hasn't tested any other charge. The valence-band top is the perfect cell's highest level, moved by r²SCAN's step from its k-point to the true top, and the gap of 3.8 eV is HSE06's by our DFT code.", "As the Fermi level rises through the gap, the defect's charge goes from 0 to −1, then −2. (0/−1) lies 0.73 eV above the valence-band top and 3.07 eV below the conduction-band bottom. (−1/−2) lies 2.65 eV above the valence-band top and 1.14 eV below the conduction-band bottom. No positive state was found to be stable in the gap (though the crossing (+1/0) lies only 0.05 eV inside the valence band).", "Counting from the valence-band top, the study from r²SCAN's energies, in the same gap, has (+1/0) at 0.45 eV; (0/−1) at 1.25 eV; (−1/−2) at 2.98 eV.", "At a charge of −2, with two unpaired electrons and 88% of the atoms' spin on one Ni, it has 4 N at 1.89 to 1.96 Å, where Ge had 4 N at 1.84 Å. At a charge of −1, with three unpaired electrons and 71% of the atoms' spin on one Ni, it has 4 N at 1.86 to 1.91 Å, where Ge had 4 N at 1.84 Å. At a charge of 0, with two unpaired electrons and 75% of the atoms' spin on one Ni, it has 4 N at 1.80 to 1.87 Å, where Ge had 4 N at 1.84 Å.", "HSE06 often makes so wide a gap too narrow, by a few tenths of an eV or, in the widest, by over 2 eV, so levels may lie further from one edge or both than is given, and one just inside the true gap may be missed."]}, "run_times": {"this_property": ["Our DFT code, r²SCAN single point (28 atoms, 36 k-points): 20 s on 4 vCPUs (AMD EPYC).", "Our DFT code, HSE06 single point with band energies (28 atoms, 36 k-points, bands at 1 k-point): 1.8 min on 16 vCPUs (AMD EPYC).", "Our DFT code, r²SCAN single point with band energies (28 atoms, 80 k-points, bands at 4 k-points): 23 s on 4 vCPUs (AMD EPYC).", "Our DFT code, r²SCAN DFPT Γ-point phonons, permittivity and Born charges with their ground state (28 atoms, 80 k-points, further k-points of its own for the field's response): 2.8 min on 16 vCPUs (AMD EPYC).", "pydefect, finite-size charge corrections, 45 runs: 2 to 3 s each on 4 vCPUs (AMD EPYC), summing to 2.1 min.", "Its runs, timed or not, include those on the perfect crystal, and the semilocal search for the defect's structures."]}}